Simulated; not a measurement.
{"formula": "CsMgPO4·6H2O", "space_group": "F-43m", "property": "orbital make-up of the electronic states", "method": {"name": "r²SCAN, with Löwdin's projections of the states", "program": "our DFT code", "known_error": "In our tests on 61 crystals, our DFT code and VASP agreed within 0.05 eV on a centre and 1 point on a share nine times in ten, but another choice of orbitals often changes a share by 10 to 60% of itself, and typically moves a centre by 0.1 eV, or by 0.3 for an early metal's d and 0.7 for a metal's p."}, "notes": ["Our DFT code projects the states on free atoms' orbitals, made orthogonal by Löwdin's method, and our own script averages over energy, so counts and shares are approximate.", "A shell's centre is the mean energy of the middle 80% of its filled states, over all its element's atoms, and its marks are the means around their 10% and 90% points. Its count includes its share of the bonds, so a formally empty shell has one too.", "What a shell has below the lowest energy that is counted, as in the 2s bands of N, O and F, is left out, so its count can be short.", "Energies are from the valence-band top, and states are counted down to −12 eV, or −17 for Cs 5p. A shell may have gaps between its marks, so its centre is a mean and needn't be a level. Weight in a distant band can pull a mark far out, and the centre too.", "The shares of the highest filled and the lowest empty state are means over any states that are degenerate with them. Those within 0.3 eV can differ, since a flatter band nearby can outweigh that state.", "The empty d shell of Cs isn't projected on, so the other atoms' shares take in part of that weight.", "These states are calculated without spin–orbit coupling, which would split Cs 5p.", "The remaining notes are on the crystal's structure and ground state.", "The gap in r²SCAN is typically 20 to 30% too narrow, by our tests."], "caution": "Some of these results are doubtful; see the notes after them.", "values": {"filled_shells": {"Cs 5p": {"electrons_per_atom": 6.0, "centre_eV": -6.5, "lower_mark_eV": -6.5, "upper_mark_eV": -6.5}, "H 1s": {"electrons_per_atom": 0.4, "centre_eV": -6.89, "lower_mark_eV": -7.9, "upper_mark_eV": -4.0}, "P 3p": {"electrons_per_atom": 1.1, "centre_eV": -4.28, "lower_mark_eV": -6.4, "upper_mark_eV": -2.6}, "O 2p": {"electrons_per_atom": 5.1, "centre_eV": -3.0, "lower_mark_eV": -7.2, "upper_mark_eV": -0.5}}, "shares_within_0.3_eV_of_the_valence_band_top_percent": {"O 2p": 98, "H 1s": 1, "the rest": 1}, "shares_within_0.3_eV_of_the_conduction_band_bottom_percent": {"H 1s": 17, "O 2p": 2, "the rest": 81}, "shares_of_the_highest_filled_state_percent": {"O 2p": 99, "the rest": 1}, "shares_of_the_lowest_empty_state_percent": {"H 1s": 16, "O 2p": 1, "the rest": 83}}, "structure": {"cell": {"a": 10.019}, "sites": [["Cs", "4a", 0, 0, 0], ["Mg", "4c", 0.25, 0.25, 0.25], ["H", "48h", 0.1922, 0.1922, 0.5117], ["P", "4b", 0.5, 0.5, 0.5], ["O", "16e", 0.5891, 0.5891, 0.5891], ["O", "24g", 0.0439, 0.25, 0.25]], "relaxed_in": "r²SCAN", "starting_structure": "a measured one from the Crystallography Open Database"}, "ground_state": {"method": "r²SCAN", "program": "our DFT code", "energy_above_hull_meV_per_atom": 0, "magnetic_order": "none"}, "notes_on_the_results": {"notes": ["The highest energy at which Cs 5p holds most of the states is −6.41 eV, with no empty range between that and the next filled states.", "The rest of the states lies in shells that aren't named, such as most elements' outer s, or in no orbital, as between the atoms. At the conduction-band bottom it is so large that the named shells are a poor description. Most metals' empty p shells aren't projected on, so their neighbours' counts and shares take in part of that weight."]}, "run_times": {"this_property": ["Our DFT code, r²SCAN single point with density of states (25 atoms, 5×5×5 k-mesh, 10×10×10 k-mesh for the density of states): 15 s on 16 vCPUs (AMD EPYC)."]}}